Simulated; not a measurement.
{"step": "N2O* → N2* + O*", "covered_by": "C6H6*, 3 in the cell, or 1.7 a nm²", "abbreviations": {"C6H6": "benzene, C6H6"}, "face": "Mo(110)", "about": "Part of a network of reactions for the thermal atomic layer deposition of Mo on itself. The slab was cut from the crystal at rev-vdW-DF2's lattice (a = 3.149 Å), and is 6.7 Å thick, with its lowest 50% of atoms held. In rev-vdW-DF2's tests of this slab with Cl, CO and an adatom, a finer k-mesh than the energies' moved an energy of adsorption by up to 0.03 eV (1.5%), a wider cell (where the site was the same) by 0.02 eV (0.8%), and more held layers by 0.02 eV (0.9%), where the percentages are of those energies' mean size. ", "method": "Plane-wave PAW DFT in our DFT code. rev-vdW-DF2 made the structures and vibrations, from starts that learned potentials proposed, and r²SCAN+rVV10, optB88-vdW and RPBE are single points on those structures. optB88-vdW is close kin to rev-vdW-DF2, so their agreement shows little. RPBE has no dispersion, so it binds large fragments too weakly, to the slab and to each other. A star marks what is adsorbed. Energies are electronic, with no zero-point energy unless they say so. PET-MAD ran with D3 dispersion. The slab is Mo100, with its lowest 50 atoms held, in a cell of 1.75 nm² by 22.5 Å, with a dipole correction. Its k-mesh is 2×2 shifted for structures and 3×3 for energies, which are extrapolated from a Gaussian smearing of 0.2 eV. Each energy had a search for lower electronic states. rev-vdW-DF2's also tested for a magnet, and the other methods have spin only where it found one. In a bond or a structure the slab's atoms are marked (s) and the layer's (l), and z is from the slab's highest atom under the layer alone. Atoms count as bonded within 1.22 times the sum of their covalent radii plus 0.1 Å, and hollows of different stacking aren't told apart. Wavenumbers are with the slab held still, so by the reduced mass the stretch of a bond to one of its atoms is too low, by up to about half where that atom is much the lighter. The layer is held still too, so the stretch of a heavy atom's bond to one of its light atoms can be several times too low. The layer's copies are spectators, and whatever the equation names is added to them. Every structure has that same count, which stay whole on the slab but are arranged anew, and its energy is taken against the layer alone, as its own search arranged it, which needn't be the lowest way. What is added can squeeze the spectators into the rest of a small cell, which can cost more than on a wide face at this coverage. Only a metal atom that is added, bare or in a complex, may bond to spectators, and not if one of its ligands is their like. Any other bond to one counts as another species, and so as another step. Whether such a layer would form, or last at a process's temperature, isn't tested here. Each reactant and product is at its lowest found, in a cell of its own with the whole layer. But N2O* was sought by landing the free molecule, so a lower form may lie behind a barrier. A path may pass through such a form, and the values still count from the given one.", "the_layer_alone_in_rev-vdW-DF2": {"copies_by_their_bonds": {"C to 1 Mo (×3); C to 2 Mo (×2); C to 3 Mo": 3}}, "search": "The learned potential PET-MAD began 18 scans and 40 guesses with the bonds half made, tried tops in 112 further arrangements of the spectators, and refined the lowest. DFT tried 3 of its lowest paths, and a lower one may exist. Moves between sites, of the spectators too, are taken to be faster than the step.", "known_errors": ["Against 15 barriers of small molecules on Ru, Rh, Ir and NiAl, derived from measurements (three are those of functionals that match molecular beams, one of them RPBE), the mean absolute error was 0.41 eV (46% of the mean size) in rev-vdW-DF2, 0.50 (55%) in r²SCAN+rVV10, 0.35 (39%) in optB88-vdW and 0.16 (18%) in RPBE. On average rev-vdW-DF2 put the 7 from the gas 0.56 eV (77%) too low, the 5 splittings on the surface 0.29 eV (31%) too low and the 3 recombinations 0.28 eV (22%) too high. In rev-vdW-DF2, 29 differences between them of over 0.2 eV (0.87 on average) were 58% off, and 86% had the right sign. So rev-vdW-DF2 missed our pass mark (0.2 eV and 25%, with differences under 50% off and 85% right in sign). RPBE met it. Trends between faces are barely tested. No measured case had a halogen, a precursor or a large ligand, or was on Mo or a silicide.", "That check is of clean faces. Among spectators only two values were checked, water's binding among O on Ru and CO's barrier to burning among O on Rh (with 0.44 of a layer, against the measured 0.5), and the mean absolute error was 0.18 eV (20% of the mean size) in rev-vdW-DF2, 0.33 (37%) in r²SCAN+rVV10, 0.18 (21%) in optB88-vdW and 0.27 (30%) in RPBE. These are too few for a pass.", "A lower arrangement may exist. A fragment that is no step's reactant has seldom had such a start.", "Of 161 random states and tops on covered faces, a search twice as long from another seed found one lower by over 0.1 eV for 29 (18%), by 1.12 eV at most, and only a higher one for 25. It found one for 1 of the 2 that had none.", "In 14 random cases with no spin in the narrower cells, VASP's r²SCAN+rVV10 gave the saddles' heights over their two ends within 0.008 eV of this program's on average (1.0% of their mean size), and 0.04 eV at worst."], "outcome": "The top is a saddle that was converged on DFT's forces, with a negative curvature along its mode. DFT relaxations from its two sides gave the structures before and after it. Those could stop at 0.05 eV/Å, so either may be a shelf and no true minimum.", "top_above_the_reactants_eV": {"covered": {"rev-vdW-DF2": 0.03, "r²SCAN+rVV10": 0.07, "optB88-vdW": 0.01, "RPBE": 0.03, "range": "0.06 eV, of values near zero (0.06 eV without RPBE)"}}, "top_above_the_free_molecule_eV": {"covered": {"rev-vdW-DF2": -2.98, "r²SCAN+rVV10": -3.2, "optB88-vdW": -3.03, "RPBE": -1.7, "range": "1.50 eV, 55% of their mean size (0.22 eV without RPBE)", "signs": "agree"}}, "top_above_the_products_eV": {"covered": {"rev-vdW-DF2": 3.23, "r²SCAN+rVV10": 3.51, "optB88-vdW": 3.2, "RPBE": 3.24, "range": "0.31 eV, 9% of their mean size (0.31 eV without RPBE)"}}, "reaction_energy_eV": {"covered": {"rev-vdW-DF2": -3.2, "r²SCAN+rVV10": -3.45, "optB88-vdW": -3.19, "RPBE": -3.21, "range": "0.26 eV, 8% of their mean size (0.26 eV without RPBE)", "signs": "agree"}}, "entrance": "PET-MAD pressed the molecule through the layer onto the slab and lifted it off in several ways, and DFT relaxed only the highest point of the lowest one or two, with the height of its centre held and springs that keep its bonds from stretching far, which can raise it. A point whose layer then moved by over 0.8 Å is passed over, so the easiest way in may be lower. It lay 4.4 Å from the slab, and at -0.19 eV against the free molecule in rev-vdW-DF2. So no clear barrier over the gas was seen, but the potential may hide one further in.", "rates": {"about": "By transition-state theory, at kT/h over the highest in free energy of the top and the two sides, with no tunnelling, diffusion or count of equivalent paths. Where two fragments meet, a constant is per site, and is to be multiplied by both coverages. The adsorbate's atoms vibrate harmonically on a rigid slab, with imaginary modes and those under 50 cm⁻¹ raised to that, which understates the entropy of what is loosely bound. They leave out the layer's own vibrations and the entropy of its arrangements.", "°C": [200, 300, 400], "forward": {"rev-vdW-DF2_zero_point_change_to_the_top_eV": -0.03, "rev-vdW-DF2_prefactor_over_the_top_at_300_°C_per_s": "8.8e+12", "log10_rate_constant_per_s": {"rev-vdW-DF2": [12.9, 13.0, 13.0], "r²SCAN+rVV10": [12.5, 12.7, 12.7], "optB88-vdW": [13.0, 13.1, 13.1], "RPBE": [12.9, 12.9, 13.0], "range": [0.5, 0.4, 0.4], "range_without_RPBE": [0.5, 0.4, 0.4]}}, "backward": {"rev-vdW-DF2_zero_point_change_to_the_top_eV": 0.0, "rev-vdW-DF2_prefactor_over_the_top_at_300_°C_per_s": "5.6e+12", "log10_rate_constant_per_s": {"rev-vdW-DF2": [-21.7, -15.7, -11.5], "r²SCAN+rVV10": [-24.7, -18.2, -13.6], "optB88-vdW": [-21.5, -15.5, -11.2], "RPBE": [-21.8, -15.8, -11.5], "range": [3.2, 2.7, 2.4], "range_without_RPBE": [3.2, 2.7, 2.4]}}, "from_the_gas": {"about": "Of an ideal gas that is trapped at every collision, and then either leaves or takes this step, on 15 sites a nm². It assumes a free way to where the path begins, which may be a ready hole in the layer, so the real chance may be orders of magnitude lower.", "collisions_per_site_and_s_at_10_Pa": [12000.0, 11000.0, 10000.0], "log10_chance_per_collision_if_the_way_in_is_free": {"rev-vdW-DF2": [0.0, 0.0, 0.0], "r²SCAN+rVV10": [0.0, 0.0, 0.0], "optB88-vdW": [0.0, 0.0, 0.0], "RPBE": [0.0, 0.0, 0.0], "range": [0.0, 0.0, 0.0], "range_without_RPBE": [0.0, 0.0, 0.0]}}}, "in_rev-vdW-DF2": {"apart": {"N2O*": "N to 3 Mo; N to 1 Mo; O to 2 Mo", "N2*": "N to 3 Mo (×2)", "O*": "O to 3 Mo"}, "along_the_path": {"before": {"eV_against_the_top_on_the_structures_mesh": -0.03, "parting_N2–O3_Å": 1.51, "bonded": "N to 3 Mo; N to 1 Mo; O to 2 Mo"}, "top": {"eV_against_the_top_on_the_structures_mesh": 0.0, "parting_N2–O3_Å": 1.68, "bonded": "N to 3 Mo; N to 1 Mo; O to 2 Mo"}, "after": {"eV_against_the_top_on_the_structures_mesh": -2.44, "parting_N2–O3_Å": 4.42, "bonded": "N to 2 Mo; N to 3 Mo; O to 3 Mo"}}, "at_the_top": {"bonds_to_the_slab_Å": {"N1–Mo(s)": [2.02, 2.12, 2.21], "N2–Mo(s)": [2.23], "O3–Mo(s)": [2.0, 2.26]}, "own_bonds_Å": {"N1–N2": 1.29, "N2–O3": 1.68}, "bader_charge_e": -1.76, "bader_charges_e": {"N1": -0.79, "N2": -0.17, "O3": -0.8}, "work_function_eV": {"the_layer_alone": 3.73, "with_it": 3.89}, "wavenumbers_cm-1": "345i 189 250 312 367 410 486 646 1170", "to_the_nearest_spectators_Å": ["O3–H(l) 2.17", "N2–H(l) 2.33", "N1–H(l) 2.98"], "structure_Å": "N1 0.00 0.00 1.17; N2 -0.42 1.01 1.87; O3 -2.05 0.82 1.53; Mo(s) -1.56 -0.71 -0.06; Mo(s) 1.29 -0.84 -0.13; Mo(s) 0.27 1.78 -0.11; Mo(s) -2.55 1.88 -0.09; H(l) -3.85 1.38 2.61; H(l) 0.56 3.00 2.56; H(l) -0.92 -2.47 2.55"}}, "notes": ["On the clean face's lowest proposed path DFT found no saddle, as it only falls towards the products, so there is no top to compare.", "Some of the clean face's values are from a cell of another width."], "doubts": ["Some of these results are doubtful; see the notes after them."], "notes_on_the_results": {"doubts": ["In rev-vdW-DF2 3 of 4 starts of N2O* didn't stay as they were. The lowest of those became N2* + O*, 2.53 eV below the given state, which may be short-lived.", "On PET-MAD 11 of 56 starts of N2O* broke up, so it may split where it reaches the slab, as most of those starts put it in a ready hole in the layer. Its state is only the lowest that stayed whole."]}, "run_times": ["a search for a fragment's layers with the learned potential PET-MAD (172 atoms): 2,164 s on 16 vCPUs (Intel Xeon).", "anneals by molecular dynamics, and relaxations with a learned potential, and not DFT (136 atoms): 90 s on one shared H100.", "relaxations with a learned potential, and not DFT (136 atoms): 2 s on one shared H100.", "rev-vdW-DF2 relaxation of a slab in our DFT code, 4 runs (136 atoms): 226 to 452 s each on 16 vCPUs (AMD EPYC).", "rev-vdW-DF2 single point on a slab in our DFT code, with a search for lower electronic states, 4 runs (136 to 139 atoms): 117 to 1,751 s each on 16 vCPUs (AMD EPYC, Intel Xeon).", "a search for a fragment's poses with the learned potential PET-MAD (103 atoms): 1,418 s on 16 vCPUs (Intel Xeon).", "a search for a step's saddles with the learned potential PET-MAD, 2 runs (103 to 139 atoms): 2,439 to 2,457 s each on 16 vCPUs (AMD EPYC).", "a search for a fragment's poses among spectators with the learned potential PET-MAD (139 atoms): 1,137 s on 16 vCPUs (Intel Xeon).", "rev-vdW-DF2 search for a saddle and its ends in our DFT code, with the learned potential PET-MAD choosing the steps (139 atoms): 6,832 s on 16 vCPUs (AMD EPYC).", "r²SCAN+rVV10 single point on a slab in our DFT code, with a search for lower electronic states, 2 runs (136 to 139 atoms): 258 to 371 s each on 16 vCPUs (AMD EPYC).", "optB88-vdW single point on a slab in our DFT code, with a search for lower electronic states, 2 runs (136 to 139 atoms): 90 to 295 s each on 16 vCPUs (AMD EPYC, Intel Xeon).", "RPBE single point on a slab in our DFT code, with a search for lower electronic states, 2 runs (136 to 139 atoms): 91 to 124 s each on 16 vCPUs (AMD EPYC, Intel Xeon).", "rev-vdW-DF2 force constants of an adsorbate by finite differences in our DFT code (139 atoms): 932 s on 16 vCPUs (Intel Xeon)."]}